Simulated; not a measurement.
{"formula": "ZrSe2", "space_group": "P-3m1", "property": "the band gap in LAK, TASK, mTASK or HLE17, semilocal stand-ins for a hybrid", "method": {"name": "a meta-GGA made for gaps, starting from the crystal as relaxed in r²SCAN+rVV10", "program": "VASP 6.6.1", "settings": {"functional": "LAK"}, "run_in": "LAK", "in_general": "Each meta-GGA is self-consistent on the ground state's structure and magnetic order, without spin–orbit coupling. In our tests against measured gaps, mean errors for s–p semiconductors and wide-gap insulators were: TASK +0.1 and −0.5 eV, mTASK +0.4 and +0.5, LAK −0.2 and −2.4, HLE17 −0.3 and −1.7, and r²SCAN −0.6 and −2.5. All were low for oxides with empty d shells, and TASK averaged −0.7 in oxides and fluorides. VASP gives the levels, and our own scripts find the band edges. Any check in GPAW calls Libxc through a wrapper of our own for LAK and HLE17, and makes some of its PAW files afresh."}, "values": {"band_gap_in_LAK_in_eV": 0.74, "excess_of_the_least_direct_gap_over_the_band_gap_in_LAK_in_eV": 0.72}, "structure": {"cell": {"a": 3.788, "c": 6.183}, "sites": [["Zr", "1a", 0, 0, 0], ["Se", "2d", "1/3", "2/3", 0.2537]], "relaxed_in": "r²SCAN+rVV10", "starting_structure": "a calculated one from the Materials Project"}, "notes_on_the_results": {"notes": ["Band gap in LAK, by VASP, on the structure that r²SCAN+rVV10 gave: 0.74 eV, indirect, from Γ to L. The least direct gap is 1.46 eV, at Γ.", "Band gap in r²SCAN+rVV10 itself, by our DFT code in the ground state: 0.59 eV, indirect, from Γ to L."]}, "run_times": {"this_calculation": ["VASP, LAK ground state and band-edge search (3 atoms, 288 k-points): 42 s on 16 vCPUs (Intel Xeon)."]}}